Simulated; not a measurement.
{"formula": "ScPt3", "space_group": "Pm-3m", "property": "vacancy", "of": {"defect": "Pt vacancy", "charge": 0}, "method": {"name": "r²SCAN supercell, relaxed in a fixed cell", "program": "dft", "known_error": "In 25 pure metals the vacancy's energy was 0.3 eV from the measured one on average and up to 1.1 eV off; no alloy or metallic compound was checked, and of magnetic compounds only two oxides, whose O vacancies were 0.3 and 0.9 eV too high."}, "notes": ["It is in a supercell of 48 atoms that repeats every 9.7 Å.", "In the compound the chemical potential of Pt is at most its element's, and wherever it is lower, the vacancy costs less by as much.", "The values leave out spin–orbit coupling."], "structure": {"cell": {"a": 3.978}, "sites": [["Sc", "1a", 0, 0, 0], ["Pt", "3c", 0, 0.5, 0.5]], "relaxed_in": "r²SCAN", "starting_structure": "a measured one from the Crystallography Open Database"}, "values": {"formation_energy_with_its_atom_put_in_its_element_eV": 2.08, "the_same_with_no_atom_moved_eV": 2.27, "element_as": "fcc Pt (space group Fm-3m)", "change_of_net_moment_muB": 0.0}, "ground_state": {"method": "r²SCAN", "program": "dft", "energy_above_hull_meV_per_atom": 0, "magnetic_order": "none"}, "notes_on_the_results": {"notes": ["Relaxing moves the nearest atoms: 4 Sc by 0.09 Å inwards; 8 Pt by 0.01 Å inwards on average.", "A learned potential (PET-OMat) gave DFT its first guess, and found no other low minimum by pushing the atoms around this vacancy."]}, "run_times": {"this_property": ["The learned potential PET-OMat, relaxations of a supercell with a vacancy (47 atoms, 1 defect position): 20 s on 16 vCPUs (Intel Xeon).", "r²SCAN relaxation in a fixed cell, 2 runs (3×3×3 k-mesh, 4 steps): 36 s (48 atoms) and 37 s (47 atoms) on 16 vCPUs.", "r²SCAN single point, 4 runs: from 10 s (4 atoms, 324 k-points) to 3.8 min (47 atoms, 3×3×3 k-mesh, spin-polarised) on 4 vCPUs (Intel Xeon), summing to 5.6 min.", "r²SCAN single point, 2 runs (47 atoms): 65 s (3×3×3 k-mesh, spin-polarised) and 2.1 min (192 k-points) on 16 vCPUs (AMD EPYC).", "Together these used 98 vCPU-minutes.", "Its runs, timed or not, include those on the perfect crystal, but not any shared ones behind its element's energy."]}}